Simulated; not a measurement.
{"formula": "La2PtSn", "space_group": "Amm2", "property": "relaxed structure and formation energy", "method": {"name": "r²SCAN", "program": "our DFT code", "known_error": "On alloys and other crystals with few anions or none in our tests, it missed measured formation enthalpies by 0.05 eV per atom and volumes by 1.5% on average. Its competing phases and elements may have used any of our builds. Put on one zero, their energies agreed within 0.13 meV per atom in nine of ten, but about one magnetic run in fifty ended in another state."}, "notes": ["A learned potential took the relaxation's first steps, and DFT finished it. No distortion of lower symmetry was looked for, except any that an order of spins or orbitals brings, so the crystal may be unstable against one.", "The values with spin–orbit coupling rest on a further run, with no atom moved. All the others leave it out. In our tests on six compounds, our DFT code and VASP differed by 0.01 eV per atom on average in the coupling's effect on the formation energy.", "The hull is built from a list of measured and predicted phases of these elements, in the same method. Most of those were relaxed by a learned potential and then loosely by DFT, which in a few left the potential's cell as it was.", "In our tests the cohesive energies of 22 transition metals missed by 0.4 eV per atom on average, and a compound carries its elements' errors in proportion.", "The states at the Fermi level are averaged over about 0.1 eV.", "A label such as La1 counts that element's sites, in the structure's order.", "The formation energy is relative to double hcp La, fcc Pt and grey Sn.", "Our list of phases has no other structure of this formula, so none was compared.", "r²SCAN puts grey tin, the reference for Sn, about 0.1 eV per atom too far below white tin, the metal (against the real difference in Mehl et al., arXiv:2010.07168). So a metal's formation energy can be about 0.1 eV too high for each Sn atom, as our fit to measured intermetallics also finds, with a wide scatter. That changes its energy above the hull only where elemental Sn is a competing phase."], "structure": {"cell": {"a": 4.476, "b": 4.382, "c": 11.796}, "sites": [["La", "2a", 0, 0, 0], ["La", "2b", 0.5, 0, 0.284], ["Pt", "2a", 0, 0, 0.7406], ["Sn", "2b", 0.5, 0, 0.5744]], "relaxed_in": "r²SCAN", "before_relaxation": {"source": "a calculated one from the Open Quantum Materials Database", "space_group": "Amm2", "cell": {"a": 4.576, "b": 4.251, "c": 11.704}, "sites": [["La", "2a", 0, 0, 0], ["La", "2b", 0.5, 0, 0.2837], ["Pt", "2a", 0, 0, 0.7353], ["Sn", "2b", 0.5, 0, 0.5699]]}}, "values": {"formation_energy_eV_per_atom": -1.035, "energy_above_hull_meV_per_atom": 67, "cohesive_energy_eV_per_atom": 5.24, "band_gap_eV": 0.0, "states_at_fermi_level_per_eV_per_atom": 0.39, "unenhanced_sommerfeld_coefficient_mJ_per_K2_per_mol_of_atoms": 0.93, "density_g_per_cm3": 8.49, "volume_Å3_per_atom": 28.92, "magnetic_order": "none", "formation_energy_with_spin_orbit_eV_per_atom": -1.02, "band_gap_with_spin_orbit_eV": 0.0, "states_at_fermi_level_with_spin_orbit_per_eV_per_atom": 0.4, "dimensions_of_bonding": 3, "is_polar": true, "nearest_neighbours_Å": {"Pt–Sn": 2.98, "La–Pt": 3.06}, "neighbours": {"La1": "3 Pt (1 at 3.06 and 2 at 3.59 Å), 4 Sn at 3.25 Å and 6 La (2 at 4.03 and 4 at 4.04 Å)", "La2": "4 Pt at 3.17 Å, 3 Sn (2 at 3.30 and 1 at 3.43 Å) and 6 La (2 at 4.03 and 4 at 4.04 Å)", "Pt": "2 Sn at 2.98 Å and 7 La (1 at 3.06, 4 at 3.17 and 2 at 3.59 Å)", "Sn": "2 Pt at 2.98 Å and 7 La (4 at 3.25, 2 at 3.30 and 1 at 3.43 Å)"}, "lowest_mixture_of_other_formulas": [{"formula": "La4Sn3", "space_group": "I-43d", "share_of_atoms": 0.438, "formation_energy_eV_per_atom": -0.931, "structure_is_by_analogy": true}, {"formula": "LaPt", "space_group": "Cmcm", "share_of_atoms": 0.375, "formation_energy_eV_per_atom": -1.273, "structure_is_from": "the Materials Project"}, {"formula": "LaPtSn", "space_group": "P-62m", "share_of_atoms": 0.188, "formation_energy_eV_per_atom": -1.159, "structure_is_from": "the Materials Project"}], "energy_above_that_mixture_meV_per_atom": 67}, "notes_on_the_results": {"notes": ["No lower state came from starting with parallel spins."]}, "run_times": {"relaxation_and_ground_state": ["The learned potential PET-MAD, first guess at the structure, which DFT may not use (4 atoms): 15 s on 4 vCPUs (Intel Xeon).", "Our DFT code, r²SCAN single point, 4 runs (4 atoms): from 11 s (72 k-points, spin-polarised) to 25 s (270 k-points, spin-polarised, light settings) on 4 vCPUs (Intel Xeon), summing to 72 s.", "Our DFT code, r²SCAN relaxation (4 atoms, 420 k-points, 6 steps): 40 s on 4 vCPUs (Intel Xeon).", "Our DFT code, r²SCAN relaxation (4 atoms, 1,920 k-points, 5 steps): 23 s on 16 vCPUs (AMD EPYC).", "Our DFT code, r²SCAN single point with band energies (4 atoms, 420 k-points, bands at 304 k-points): 24 s on 4 vCPUs (AMD EPYC).", "Our DFT code, r²SCAN single point with density of states (4 atoms, 1,500 k-points): 14 s on 16 vCPUs (AMD EPYC).", "Our DFT code, r²SCAN+SOC single point with density of states (4 atoms, 1,500 k-points): 40 s on 16 vCPUs (AMD EPYC).", "Together these used 31 vCPU-minutes."]}}